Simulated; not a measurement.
{"material": "amorphous Si₅₀K₃₀Na₂₀ oxide", "nominal_atomic_percent": {"K": 13.33, "Na": 8.89, "O": 55.56, "Si": 22.22}, "how_its_cells_were_made": "The learned potential PET-MAD-S 1.6 cooled 6 melts of about 99 atoms (starting temperature 3600 to 4200 K) at 80 to 92 K/ps, with its pressure corrected to DFT's, to 45% of their starting temperature, and then to 300 K in a few ps. VASP, in r²SCAN+rVV10 without spin, then relaxed each glass's atoms and volume at 0 K. Springs kept the hot anions from pairing. So fast a quench leaves more disorder than a real glass has, and the composition may really crystallise or unmix.", "cell": "Number 1 of 6. One cell's values scatter about the glass's.", "atoms_in_the_cell": {"K": 13, "Na": 9, "O": 55, "Si": 22}, "structure": {"method": "A learned potential's quench, last relaxed in r²SCAN+rVV10 by our DFT code.", "cubic_cell_side_angstrom": 11.714, "positions_angstrom": {"K": [[5.18, 5.86, 11.36], [11.6, 1.53, 9.37], [1.57, 3.56, 5.95], [4.84, 4.87, 3.69], [3.14, 7.55, 7.05], [2.5, 0.16, 7.52], [3.37, 0.08, 10.95], [0.73, 6.25, 0.94], [5.95, 4.2, 7.3], [5.09, 10.28, 4.19], [10.69, 0.16, 3.21], [10.41, 3.42, 5.18], [8.46, 1.71, 7.74]], "Na": [[2.41, 3.88, 11.16], [4.41, 1.87, 5.41], [10.32, 7.25, 10.42], [1.89, 8.61, 10.74], [10.92, 4.14, 10.52], [1.93, 4.03, 2.54], [11.2, 10.45, 0.22], [10.36, 6.55, 3.69], [8.94, 0.74, 11.52]], "O": [[10.03, 6.85, 1.39], [11.7, 3.84, 8.38], [9.21, 2.71, 10.13], [7.36, 6.59, 1.36], [6.9, 9.15, 2.09], [3.25, 7.43, 0.41], [0.59, 5.37, 3.89], [5.5, 8.22, 5.76], [5.26, 2.02, 11.55], [11.15, 8.5, 7.44], [3.68, 2.72, 7.21], [11.56, 1.18, 6.08], [2.48, 4.68, 8.6], [8.15, 8.83, 5.84], [0.56, 3.58, 0.6], [6.18, 0.97, 4.68], [3.48, 1.4, 1.5], [10.48, 8.81, 4.5], [2.58, 6.61, 2.82], [2.91, 2.33, 3.93], [8.16, 2.74, 0.8], [7.24, 7.23, 3.95], [11.15, 1.07, 0.24], [0.63, 6.21, 7.45], [5.74, 2.44, 2.45], [5.1, 7.23, 2.37], [2.92, 5.71, 5.25], [8.15, 2.2, 3.37], [0.72, 9.58, 2.98], [11.5, 10.99, 7.95], [8.79, 4.69, 2.46], [8.56, 4.18, 6.86], [4.52, 3.68, 9.59], [6.9, 0.05, 2.28], [2.55, 11.42, 3.2], [1.24, 7.8, 4.87], [2.44, 2.08, 9.51], [8.5, 10.36, 3.74], [7.41, 6.47, 6.52], [10.08, 6.33, 5.95], [6.26, 1.67, 9.06], [3.32, 9.11, 2.55], [6.8, 3.89, 10.54], [10.42, 2.64, 2.26], [1.78, 10.36, 0.72], [0.62, 10.37, 5.5], [9.62, 6.41, 8.24], [9.04, 10.64, 1.15], [0.59, 5.88, 10.09], [8.9, 5.05, 11.53], [3.99, 4.0, 1.2], [1.83, 9.42, 8.52], [11.34, 9.22, 10.03], [0.98, 1.62, 2.33], [9.78, 10.92, 5.9]], "Si": [[3.54, 7.6, 1.95], [0.39, 9.11, 4.51], [6.71, 1.37, 3.26], [0.23, 9.48, 8.57], [3.22, 3.18, 8.65], [10.91, 6.92, 7.28], [6.96, 7.72, 5.55], [8.29, 3.56, 11.07], [8.83, 5.86, 1.26], [11.67, 2.23, 1.18], [1.82, 6.31, 4.29], [6.68, 7.59, 2.46], [0.88, 5.11, 8.7], [5.72, 2.68, 10.12], [11.3, 11.37, 6.37], [8.87, 3.08, 2.21], [7.9, 10.46, 2.21], [4.63, 2.55, 1.25], [9.2, 9.69, 5.02], [2.09, 10.14, 2.24], [8.82, 5.72, 6.92], [2.5, 1.29, 2.81]]}}, "density": {"method": "The volume that VASP's r²SCAN+rVV10 gave after the learned potential's quench.", "known_error": "It was 4% from the measured density (root mean square) in 45 oxide glasses and dense films.", "g_per_cm3": 2.29}, "thermal_conductivity": {"method": "Calculated by the harmonic theory of Allen and Feldman, in r²SCAN+rVV10 without spin, by our plane-wave PAW DFT code. That relaxed the cell's atoms again at its volume, to 0.003 eV/Å, and found its force constants by perturbation theory, at 500 eV and Γ. They were interpolated to 4×4×4 wavevectors, with the long-ranged forces of the Born charges. A mode's diffusivity sums its couplings to the others by the heat flux, and we gave that sum's delta function a Gaussian's standard deviation of 1.1 meV, which is four spacings of the lower half of the modes. The modes have Bose–Einstein statistics, and the structure is frozen at every temperature. Anharmonicity, the long free paths of sound waves, any electrons' heat and a film's interfaces are left out.", "known_error": "It usually reads low, and it failed its check on films. For about 55 bulk oxide glasses at room temperature, it gave a median 0.8 of the measured value, and 0.65 to 1.1 for eight in ten. About a quarter of those were measured as diffusivities, which we multiplied by our own heat capacities. For 19 oxide and nitride films the median was 0.8 too, but that range was 0.5 to 1.6, and it predicted the changes between one laboratory's films no better than assuming none. In–Zn and In–Ga–Zn oxides read 0.45 to 0.75, and no oxide of Hf or Zr could be checked. Other temperatures are nearly unchecked, and the cold values can be much lower still, as Si₃N₄'s was at 100 K.", "cautions": ["Some of these results are doubtful; see the notes after them."], "at_300_k_w_per_m_k": 0.62, "along_x_y_and_z_at_300_k_w_per_m_k": [0.768, 0.609, 0.483], "by_temperature_w_per_m_k": {"100 K": 0.379, "150 K": 0.478, "200 K": 0.542, "250 K": 0.587, "300 K": 0.62, "400 K": 0.666, "500 K": 0.695, "600 K": 0.714}, "notes_on_the_results": {"cautions": ["In this cell, some interpolated modes away from Γ are imaginary, and are left out."]}}, "dielectric_response": {"method": "Perturbation theory in r²SCAN+rVV10 by our DFT code, on a shifted 2×2×2 mesh, with the ions' part from the harmonic modes at Γ. One soft mode can dominate that part in a cell.", "known_error": "These weren't themselves checked against measurements. In 356 oxide cells both constants were a median 2% above those of a method in VASP, whose static constant erred by about 25% against measured oxides. That one was 1.6 to 1.8 times too high for five of nine films with much La or Zr, and only 0.4 to 0.6 of the four highest measured constants, those of Nb₂O₅, SrTa₂O₆, LaLuO₃ and a bismuth borate.", "electronic_dielectric_constant": 2.18, "static_dielectric_constant": 5.85, "mean_born_charges_e": {"K": 1.15, "Na": 1.02, "O": -1.6, "Si": 2.89}}, "run_times": ["r²SCAN+rVV10 relaxation, perturbation theory with a field and Allen–Feldman sums in our DFT code (99 atoms): 725 s on 16 vCPUs (AMD EPYC)."]}